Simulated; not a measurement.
{"formula": "TiCrPd14", "space_group": "P4/mmm", "property": "magnetic ground state among collinear orders", "method": {"name": "r²SCAN", "program": "dft", "known_error": "On metals of V to Ni other than oxides and halides in our tests, it told rightly whether a magnet has a net moment or is an antiferromagnet in 82 of 96, made strong magnets' net moments 14% too large on average, and gave moments to 13 of 22 that have no magnetic order. Its competing phases and elements may have used any of our builds. Put on one zero, their energies agreed within 0.13 meV per atom in nine of ten, but about one magnetic run in fifty ended in another state."}, "notes": ["The moments are spins alone, and a site's is that within a sphere whose radius is about 0.4 of its atom's shortest bond.", "r²SCAN puts the magnetic metals Cr, Fe and Co too low in energy beside many of their compounds, so one that has been made can seem unstable, most of all where that element is among its competing phases.", "Plain r²SCAN's moments in the antiferromagnetic metals that we tested were about right where the measured ones are large, but 1 to 2 μB too high where those are about 2 μB or less. Plain r²SCAN also gives moments, small or large, to many metals that have no magnetic order."], "caution": "Some of these results are doubtful; see the notes after them.", "structure": {"cell": {"a": 5.518, "c": 7.796}, "sites": [["Ti", "1a", 0, 0, 0], ["Cr", "1c", 0.5, 0.5, 0], ["Pd", "1b", 0, 0, 0.5], ["Pd", "1d", 0.5, 0.5, 0.5], ["Pd", "2e", 0, 0.5, 0.5], ["Pd", "2f", 0, 0.5, 0], ["Pd", "8r", 0.2487, 0.2487, 0.2432]], "relaxed_in": "r²SCAN", "starting_structure": "a calculated one from the Alexandria database"}, "values": {"magnetic_order": "antiferromagnetic", "kind_of_order_is_decided_in_this_method": true, "net_moment_μB_per_formula_unit": 0.0, "site_moments_μB": {"Ti": [0.06, -0.06], "Cr": [3.26, -3.26]}, "list_of_orders": [{"order": "the ground state's order (spins opposed in none of the Cr–Cr pairs at 5.52 Å and all at 7.80 Å)", "energy_meV_per_magnetic_atom": -34}, {"order": "spins opposed in half of the Cr–Cr pairs at 5.52 Å and none at 7.80 Å", "energy_meV_per_magnetic_atom": -18.7}, {"order": "spins opposed in all of the Cr–Cr pairs at 5.52 Å and all at 7.80 Å", "energy_meV_per_magnetic_atom": -11.8}, {"order": "spins opposed in half of the Cr–Cr pairs at 5.52 Å and all at 7.80 Å", "energy_meV_per_magnetic_atom": -8.2}, {"order": "parallel spins", "energy_meV_per_magnetic_atom": 0}]}, "ground_state": {"method": "r²SCAN", "program": "dft", "energy_above_hull_meV_per_atom": 17}, "notes_on_the_results": {"notes": ["By their coarse meshes of k-points, the list's energies can be several meV off.", "Spins are parallel out to 5.52 Å, and opposed in 1/3 of the Cr–Cr pairs at 7.80 Å and in all at 9.55 Å. The spins form alternating (001) layers, 7.8 Å apart.", "This is the lowest state found from six collinear starts. The list's distances and energies, per Cr, are from rougher runs with fewer k-points, on the structure relaxed from parallel spins. With the full k-points, and relaxed only where that promised a gain, this state lies 35 meV per Cr below parallel spins. Relaxing this order promised next to no gain, so its structure is the one to which the parallel start relaxed. The list leaves out further states, from +4.8 up."]}}